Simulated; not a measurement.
{"formula": "Ba4ZrTi3O12", "space_group": "I4mm", "property": "core-level shift in X-ray photoemission", "of": {"line": "O 1s", "reference": "IrO₂, in space group 136"}, "method": {"name": "r²SCAN without spin–orbit coupling, with a core electron taken out of one atom in a supercell of 80 atoms, and the valence electrons relaxed (ΔSCF). Our own script subtracts the reference crystal's result", "program": "VASP 6.6.1, with our DFT code and pydefect 0.10.1 for a charged supercell's images", "known_error": "In our tests on 16 lines of oxides with a gap, 11 shifts were 0.4 to 1.5 eV above the measured ones, by 1.1 on average, and the others, which were Ti's and those of the narrow-gap Bi₂O₂Se, were up to 0.8 below them."}, "notes": ["The hole leaves the supercell charged. The screening part includes a correction of +0.39 eV for its periodic images, with the electrons' permittivity of 5.0 to 5.4 that our DFT code gives in r²SCAN.", "Counted from the valence band's top, as the known error's measurements of such crystals are too, a shift tells as much of that top as of the atom's charge. Counted from the Fermi level, as most spectra are, the line would lie higher by up to that top's real distance from the conduction band. The top is r²SCAN's, whose error differs between kinds of state, so a small shift between two crystals with unlike tops may be the functional's.", "The sites of O are numbered as the structure lists them, and a value without a site is the mean over its atoms.", "A positive shift is a higher binding energy than the reference's. The initial-state part is from the level's depth in the ground state, and the screening part is positive where the hole is screened less well than in the reference. Satellites, vibrations and surfaces are left out.", "The level's depth is from the crystal's own cell, and the screening part from two runs of the supercell with the same settings, with the hole and without. There the hole's atom is a species of its own, and the others may have softer PAW files.", "The reference was calculated at its measured structure.", "The remaining notes are on the crystal's structure and ground state.", "The gap in r²SCAN is typically 20 to 30% too narrow, by our tests."], "structure": {"cell": {"a": 8.073, "c": 8.209}, "sites": [["Ba", "8c", 0.2493, 0.2493, 0], ["Zr", "2a", 0, 0, 0.2525], ["Ti", "2a", 0, 0, 0.7505], ["Ti", "4b", 0, 0.5, 0.2376], ["O", "2a", 0, 0, -0.0004], ["O", "2a", 0, 0, 0.5147], ["O", "4b", 0, 0.5, 0.0163], ["O", "8d", 0.2496, 0, 0.7561], ["O", "8d", 0.2585, 0, 0.2594]], "relaxed_in": "r²SCAN", "starting_structure": "an ordered model of a disordered alloy, made by putting other elements into a structure from the Materials Project or the Crystallography Open Database and relaxing it with the learned potential PET-OMat"}, "values": {"binding_energy_from_the_valence_band_top_eV": 527.69, "binding_energy_shift_eV": -2.31, "initial_state_part_eV": -3.45, "screening_part_eV": 1.14, "binding_energy_from_the_valence_band_top_by_site_eV": {"O1": 527.73, "O2": 527.78, "O3": 527.84, "O4": 527.47, "O5": 527.81}, "binding_energy_shift_by_site_eV": {"O1": -2.27, "O2": -2.22, "O3": -2.16, "O4": -2.53, "O5": -2.19}, "initial_state_part_by_site_eV": {"O1": -3.5, "O2": -3.41, "O3": -3.27, "O4": -3.57, "O5": -3.43}, "screening_part_by_site_eV": {"O1": 1.22, "O2": 1.18, "O3": 1.11, "O4": 1.04, "O5": 1.24}, "counted_from": "the valence band's top", "reference_counted_from": "the Fermi level"}, "ground_state": {"method": "r²SCAN", "program": "our DFT code", "energy_above_hull_meV_per_atom": 7, "magnetic_order": "none"}, "run_times": {"this_property": ["Our DFT code, r²SCAN DFPT permittivity and Born charges with their ground state (20 atoms, 4×4×4 k-mesh, further k-points of its own for the field's response): 17 s on 16 vCPUs (AMD EPYC).", "pydefect, image-charge correction: 1 s on 4 vCPUs (Intel Xeon).", "Its runs, timed or not, include those on its reference."]}}